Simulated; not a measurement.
{"formula": "PbTe", "space_group": "Fm-3m", "property": "point defect", "of": {"defect": "Pb on Te's site"}, "method": {"name": "r²SCAN+rVV10 supercell at one k-point, searched from several starting structures in PBEsol, corrected for its size, and set against HSE06's band edges", "program": "VASP 6.6.1, with our DFT code for the band edges and the permittivity, and pydefect 0.10.1 for the correction", "known_error": "This sort of defect wasn't checked systematically, but donors' levels deeper than 0.1 eV were 0.4 eV from measured ones on average, and anion vacancies' 0.6 eV; formation energies were 0.5 eV off for Schottky and Frenkel pairs, nearly all in halides, and a like calculation of neutral oxygen vacancies was 0.8 eV off."}, "notes": ["Charges from +4 to −2 were calculated, in a supercell of 54 atoms whose images lie 13.8 Å apart. There, at one mean-value k-point, away from Γ, VASP relaxed 28 defect structures with PBEsol, and then, with r²SCAN+rVV10, the best at each charge that the defect held. A relaxation stops, often at its first step in the second functional, once it is predicted to gain under 4 meV more in the first or 8 meV in the second, and that gain is counted. One that runs out of steps may have up to 50 meV left. The size correction (after Kumagai and Oba) uses a static permittivity of over 200.", "The remaining notes are on the crystal's structure and ground state.", "The ground state's two gaps alone don't show whether spin–orbit coupling has inverted the bands.", "Without spin–orbit coupling, the gap in r²SCAN+rVV10 of a compound of Pb, Bi or Po can be far wider than the real one, as it is in PbTe and Bi₂Te₃.", "With spin–orbit coupling a gap in r²SCAN+rVV10 is usually too narrow, unless the bands are inverted, so it needn't be nearer the real one than the gap without."], "caution": "Some of these results are doubtful; see the notes after them.", "structure": {"cell": {"a": 6.491}, "sites": [["Pb", "4a", 0, 0, 0], ["Te", "4b", 0.5, 0.5, 0.5]], "relaxed_in": "r²SCAN+rVV10", "starting_structure": "a calculated one from the Materials Project"}, "values": {"host_band_gap_eV": 1.15, "stable_charges": null, "transition_levels": [{"charges": "+4/+2", "above_valence_band_eV": null, "below_conduction_band_eV": null}, {"charges": "+2/+1", "above_valence_band_eV": null, "below_conduction_band_eV": null}, {"charges": "+1/0", "above_valence_band_eV": 0.47, "below_conduction_band_eV": 0.68}, {"charges": "0/-1", "above_valence_band_eV": 0.47, "below_conduction_band_eV": 0.68}, {"charges": "-1/-2", "above_valence_band_eV": 0.49, "below_conduction_band_eV": 0.66}], "formation_energy_with_fermi_level_at_valence_band_top_eV": {"+4": -0.14, "+3": 0.51, "+2": null, "+1": 1.01, "0": 1.47, "-1": 1.95, "-2": 2.44}, "formation_energy_with_fermi_level_in_mid_gap_eV": null, "growth_for_these_energies": {"favours_the_defect": "most", "chemical_potentials_from_elements_at_0_K_eV": {"Pb": 0.0, "Te": -0.98}, "in_equilibrium_with": ["elemental Pb"]}, "opposite_growth": {"chemical_potentials_from_elements_at_0_K_eV": {"Pb": -0.98, "Te": 0.0}, "in_equilibrium_with": ["elemental Te"], "adds_to_formation_energy_eV": 1.96}, "unpaired_electrons": {"+4": 0, "+2": 0, "+1": 3, "0": 2, "-1": 1, "-2": 0}, "capture_of_a_carrier": {"charge_before": 3, "captures": "hole", "zero_phonon_line_eV": 0.65, "relaxation_energy_eV": 0.15, "mean_phonon_energy_meV": 10, "huang_rhys_factor": 15.6, "classical_barrier_to_nonradiative_capture_eV": 0.39, "emission_peak_if_radiative_eV": 0.49, "emission_width_at_300_K_eV": 0.21}}, "ground_state": {"method": "r²SCAN+rVV10", "program": "our DFT code", "energy_above_hull_meV_per_atom": 0, "magnetic_order": "none"}, "notes_on_the_results": {"notes": ["Aligned by the mean electrostatic potential, HSE06's valence-band top lies 0.13 eV below r²SCAN+rVV10's, and its conduction-band bottom 0.01 eV above r²SCAN+rVV10's, whose gap is 1.02 eV with the supercell's settings. These values leave out spin–orbit coupling, which narrows the ground state's gap by 0.93 eV. Unless it is said below, a deep level stays put while those edges move, so its depth changes by that edge's shift.", "At a charge of −2, it has 6 Pb at 3.10 Å, where Te had 6 Pb at 3.25 Å. At a charge of −1, with one unpaired electron, it has 6 Pb at 3.06 to 3.23 Å, where Te had 6 Pb at 3.25 Å. At a charge of 0, with two unpaired electrons and 32% of the atoms' spin on one Pb, it has 6 Pb at 3.13 to 3.30 Å, where Te had 6 Pb at 3.25 Å. At a charge of +1, with three unpaired electrons and 37% of the atoms' spin on one Pb, it has 6 Pb at 3.26 to 3.37 Å, where Te had 6 Pb at 3.25 Å. At a charge of +4, it has 3 Te at 3.06 to 3.12 Å and 3 Pb at 3.19 to 3.26 Å, where Te had 6 Pb at 3.25 Å (of which 3 Pb are now 4.81 to 4.88 Å away), and lies 2.0 Å off the site.", "At a charge of +2 it or the atoms near it can rearrange, but the best such structure that was found misses being stable by 0.26 eV where it comes nearest: it has 3 Pb at 2.99 to 3.31 Å and 2 Te at 3.15 to 3.19 Å, where Te had 6 Pb at 3.25 Å (of which 3 Pb are now 4.20 to 4.31 Å away), and lies 1.5 Å off the site, and one Pb atom has moved 0.9 Å away from the defect's site.", "At a charge of +3 the defect can capture a hole from the valence-band top, which frees 0.65 eV. The atoms then move, by 5.1 amu^½ Å in mass-weighted distance, and give 0.15 eV to phonons, so the emission peaks at 0.49 eV. Of that relaxation, 0.02 eV is the correction for the cell's size, mostly for the ions' polarisation beyond it. The motion and its forces are only those within the cell. By the forces that set off that motion, the phonons' mean energy is 10 meV, and so the Huang–Rhys factor is 16. That makes the band 0.09 eV wide at half its height in the cold, and 0.21 eV at 300 K. The two states' parabolas cross 0.39 eV up, which is the classical barrier to capture without light. Any error in HSE06's gap passes into these energies. This capture is at the level (+4/+3), 0.65 eV above the valence-band top and 0.50 eV below the conduction-band bottom. That isn't among the levels above, since the state at a charge of +3 misses being stable by 0.27 eV where it comes nearest. In that state, with one unpaired electron and 39% of the atoms' spin on three Pb, it has 3 Pb at 3.14 to 3.21 Å and 3 Te at 3.18 to 3.23 Å, where Te had 6 Pb at 3.25 Å (of which 3 Pb are now 4.58 to 4.67 Å away), and lies 1.8 Å off the site. Stiff modes rule the phonons' mean energy, so the Huang–Rhys factor is a lower bound. In our tests in GaN, this method's emission peaks were 0.15 to 0.9 eV too low.", "The closed shell at a charge of +2 came out unstable beside a stable open one, from whose structure it wasn't started. So a lower form or spin of it may have been missed, and its energy and levels aren't settled. That charge may be the lowest in mid-gap, so the energy there isn't settled.", "These numbers aren't settled, and are only for information. The charges that came out stable are +4, +1, 0, −1 and −2. With the Fermi level at the valence-band top, the formation energy came out at 0.89 eV at a charge of +2. Counted from the valence-band top, the runs put the level (+4/+1) at 0.38 eV. In mid-gap the formation energy came out at 1.29 eV.", "With the Fermi level less than 0.04 eV above the valence-band top its energy is below zero, so it would form until it had pushed the Fermi level back.", "The charges 0 and −1 are stable by 0.01 eV at most, which is within this method's error, so they may not all be stable. No charge more positive than +4 was calculated, though it may reach one, so a level may be missing, and the formation energy too high. Each charge's spin was chosen at a k-point that splits degenerate levels, and in PBEsol unless another came close there, so a higher one may be the true one. At a charge of +4 it has moved so far that it is really an interstitial beside a vacancy. Only the nearest neighbours are listed, so longer bonds may be left out.", "The remaining notes are on the crystal's structure and ground state.", "The crystal's relaxation moved far from the starting structure.", "The crystal's relaxation began in space group Pnma with 8 atoms in the primitive cell, and ended within 0.03 Å of the higher symmetry of space group Fm-3m."]}, "run_times": {"this_property": ["Our DFT code, r²SCAN single point, 2 runs (2 atoms): 3 s (8×8×8 k-mesh) and 6 s (5×5×5 k-mesh) on 4 vCPUs (Intel Xeon).", "Our DFT code, r²SCAN single point with band energies, 3 runs (2 atoms): from 3 s (5×5×5 k-mesh, bands at 47 k-points) to 6 s (5×5×5 k-mesh, bands at 13 k-points) on 4 vCPUs, summing to 13 s.", "Our DFT code, HSE06 single point with band energies (2 atoms, 6×6×6 k-mesh, bands at 1 k-point): 8 s on 16 vCPUs (AMD EPYC).", "Our DFT code, r²SCAN DFPT Γ-point phonons, permittivity and Born charges with their ground state (2 atoms, 7×7×7 k-mesh, 11×11×11 k-mesh for the density and further k-points of its own for the field's response): 46 s on 4 vCPUs (AMD EPYC).", "Our DFT code, r²SCAN DFPT Γ-point phonons with their ground state (2 atoms, 11×11×11 k-mesh): 12 s on 4 vCPUs (AMD EPYC).", "pydefect, finite-size charge corrections, 33 runs: 2 to 4 s each on 4 vCPUs (AMD EPYC), summing to 86 s.", "Its runs, timed or not, include those on the perfect crystal, and any on an element, but not those behind its hull of competing phases."]}}